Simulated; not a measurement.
{"formula": "PtF4", "space_group": "Fdd2", "property": "elastic stiffness", "method": {"name": "r²SCAN, from the stresses under strains of about 1% with the atoms relaxed, at 0 K", "program": "dft", "known_error": "In our tests of r²SCAN on semiconductors and insulators without moments, the bulk modulus was typically 6% from the measured one (167 crystals), and the shear modulus 4%, mostly too high (57)."}, "notes": ["The constants are the independent ones, in Voigt's notation, with x along a and y in the plane of a and b.", "The first three moduli are a polycrystal's, as Hill's means of Reuss's and Voigt's bounds, and they give the sound speeds and the Debye temperature. The hydrostatic bulk modulus is a single crystal's, in the limit of zero pressure. The minimum conductivity is Cahill's estimate of what vibrations alone would carry in the same solid fully disordered, at high temperature, and isn't the crystal's.", "An elastically stable crystal can still have unstable vibrations.", "The values leave out spin–orbit coupling.", "The remaining notes are on the crystal's structure and ground state.", "In our tests on compounds of Rh, Ir, Pd, Pt or Au with oxygen or a halogen, the gap in r²SCAN was typically 30 to 50% narrower than HSE06's, which may itself be too wide.", "With spin–orbit coupling a gap in r²SCAN is usually too narrow, so it needn't be nearer the real one than the gap without."], "structure": {"cell": {"a": 9.288, "b": 9.568, "c": 5.732}, "sites": [["Pt", "8a", 0, 0, 0], ["F", "16b", 0.1181, 0.0857, 0.7766], ["F", "16b", 0.12, 0.0878, 0.2602]], "relaxed_in": "r²SCAN", "starting_structure": "a measured one from the Crystallography Open Database"}, "values": {"bulk_modulus_GPa": 42.2, "shear_modulus_GPa": 20.0, "young_modulus_GPa": 51.9, "poisson_ratio": 0.29, "elastically_stable": true, "elastic_constants_GPa": {"C11": 82.7, "C12": 53.4, "C13": 25.9, "C22": 92.8, "C23": 31.9, "C33": 38.1, "C44": 21.2, "C55": 14.4, "C66": 41.0}, "density_g_per_cm3": 7.07, "hydrostatic_bulk_modulus_GPa": 36.0, "bulk_modulus_bounds_GPa": [36.0, 48.4], "shear_modulus_bounds_GPa": [17.9, 22.1], "universal_anisotropy_index": 1.5, "bulk_over_shear_modulus": 2.11, "young_moduli_along_x_y_z_GPa": [49.9, 50.6, 26.0], "linear_compressibilities_along_x_y_z_per_TPa": [4.85, 0.13, 22.8], "longitudinal_sound_speed_km_per_s": 3.12, "transverse_sound_speed_km_per_s": 1.68, "mean_sound_speed_km_per_s": 1.88, "debye_temperature_K": 240, "minimum_lattice_thermal_conductivity_W_per_m_K": 0.66}, "measured": ["Measured: density 7.08 g/cm³."], "ground_state": {"method": "r²SCAN", "program": "dft", "energy_above_hull_meV_per_atom": 0, "magnetic_order": "none"}, "run_times": {"this_property": ["r²SCAN relaxation in a fixed cell for the elastic constants, 6 runs (10 atoms, 189 k-points): from 23 s (5 steps) to 57 s (7 steps) on 16 vCPUs, summing to 3.8 min.", "r²SCAN relaxation in a fixed cell for the elastic constants (10 atoms, 189 k-points, 1 step): 10 s on 4 vCPUs (AMD EPYC).", "Together these used 61 vCPU-minutes."]}}